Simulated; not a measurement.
{"material": "amorphous SiO₂/largely crystalline HfO₂ with an oxide layer of 75% Yb and 25% Ti", "family": "dipole layers between amorphous silica and largely crystalline hafnia", "design": {"dopant": "Ti", "codopant": "Yb", "share": 75}, "added_cations_1e14_per_cm2": {"Ti": 1.81, "Yb": 5.44}, "method": "Learned potentials made this structure. NEP89 quenched the two films, and PET-MAD relaxed them, and then, with every mass set to 25 u, melted the middle of the stack at 5000 K, held it at 3200 K for 4.5 ps, cooled it to 1400 K in 9 ps and then to 100 K, and relaxed it. r²SCAN in VASP at 420 eV (PAW, Γ point, dipole correction) then relaxed it for up to 12 steps, towards 0.12 eV/Å. Atoms tagged 0 stayed where the potentials put them, and those tagged 2 moved as one body. A threshold shift is the vacuum step of a blank, which is the same stack with a layer of HfO₂, less this stack's. The learned potential is poor for open 4f shells, so it melted Lu in place of Yb, and only the DFT relaxation tells the two apart. There Yb is trivalent, with its 4f electrons held in the core, so their levels are left out of the gap. Our DFT code has no PAW file of Eu, Gd or Yb with 4f in the core, so VASP calculated these cells. The undoped ones are our DFT code's.", "check_against_measurements": "This method missed its check: for six elements, differences between mean shifts were 0.32 V off, where 0.25 was allowed and predicting no change gives 0.44. That supports a large change's direction, and not its size. The other quantities are unchecked. Measured with Ti alone, in other stacks: about +0.25 V for 1 nm of its oxide (Maeng et al., Applied Physics Letters 96, 082905, 2010). No measured shift was compared for Yb.", "limits": "There is no silicon channel, gate metal or fixed charge, and the layer was put at the interface by hand. The potentials have no explicit long-range electrostatics. PET-MAD's energies favour large dipoles more than r²SCAN's do, so it probably exaggerates differences between layers. The slab's free faces can set its gap. The melt's height is fixed by an assumed volume for each oxide, which the added thickness mostly repeats.", "note": "This is one small glass. Its step scatters from glass to glass by 0.6 to 1.2 V, depending on the layer, so only the mean of many is a prediction. A state's shares are of its weight inside VASP's PAW spheres, and another division would give other shares.", "zero_of_the_shifts": "The blank only adds HfO₂ to HfO₂, which should shift nothing, yet its vacuum step lies 0.26 ± 0.05 V from that of the stack with no layer, for an unknown cause. So the zero of these shifts is unsure by about that much, and those from the blank were mostly more negative than the measured ones. This layer's mean shift is negative from the blank and positive from the stack with no layer, so the calculation doesn't show which way it moves a threshold.", "threshold_shift_of_all_cells_V": {"mean": -0.137, "standard_error": 0.068, "cells": 126, "mean_from_the_stack_with_no_layer": 0.123}, "r2SCAN": {"vacuum_step_hafnia_less_silica_eV": -1.474, "slab_gap_eV": 2.828, "highest_filled_state_shares": {"O": 0.78, "Si": 0.0, "Hf": 0.0, "Yb": 0.21, "Ti": 0.0}, "lowest_empty_state_shares": {"O": 0.08, "Si": 0.0, "Hf": 0.1, "Yb": 0.02, "Ti": 0.8}, "threshold_shift_V": -0.152, "largest_force_left_eV_per_angstrom": 0.403, "dopants": {"Ti": {"effective_coordination_number": 3.85, "oxygen_bond_angstrom": 1.839, "share_of_its_oxygens_on_Si": 0.33, "share_of_its_oxygens_on_Hf": 0.44}, "Yb": {"effective_coordination_number": 4.62, "oxygen_bond_angstrom": 2.189, "share_of_its_oxygens_on_Si": 0.52, "share_of_its_oxygens_on_Hf": 0.52}}, "Si_O_Si_bridges": 41, "oxygens_on_one_Si": 14, "O_O_bonds": 0}, "structure_from_the_learned_potentials": {"cell_angstrom": [10.5, 10.5, 29.0], "elements": "O O O Si O Si Si Si O O O O O O Si O Si Si O O O O O O Si O Si O O Si Si Si O Si O O O Si Si O O O O O O O O Si O O O Si O Si O O O O O O Si O Si O Si O Si O Si O Si O O O O O O O Hf O O O O O O Hf Hf Hf O Hf O Hf O O Hf O O O O O O O O O O Hf O O Hf O O O O Hf O Hf Hf O O O O Hf O Hf O O Hf O O O Hf Hf O O Hf Hf Hf Hf O Hf Hf O O Hf Yb Ti Yb Yb O O O O Yb Ti O O O O O O Yb O Yb O O", "tags": "101000111111111001111000110001010101111100111011101011100000001001110000112112112122122211111222121211211222112211112222212112211111212222212221111111111111111111111", "positions_angstrom": [[2.949, 9.293, 12.518], [4.009, 0.845, 5.759], [0.794, 4.02, 12.103], [4.506, 9.771, 5.874], [3.148, 3.468, 6.227], [2.521, 4.906, 6.823], [3.217, 4.928, 9.786], [9.521, 2.921, 9.122], [5.478, 0.197, 12.465], [9.678, 5.983, 11.628], [4.043, 4.561, 16.287], [9.01, 4.137, 16.859], [1.824, 5.542, 10.4], [5.698, 7.961, 14.28], [4.973, 1.299, 13.585], [4.399, 2.02, 8.119], [7.486, 9.611, 6.066], [4.034, 1.946, 9.71], [5.291, 0.923, 15.131], [3.116, 0.72, 10.104], [5.604, 7.63, 11.595], [7.993, 0.663, 5.924], [10.472, 0.589, 6.309], [8.596, 8.468, 5.652], [6.101, 0.442, 10.963], [7.191, 5.872, 10.551], [9.773, 7.464, 6.207], [3.448, 8.718, 5.163], [9.188, 4.302, 8.337], [0.341, 2.798, 11.081], [3.411, 1.947, 6.822], [8.094, 5.556, 11.873], [0.634, 7.739, 5.318], [2.985, 5.215, 15.209], [2.069, 1.305, 7.48], [0.938, 1.595, 11.947], [7.738, 0.452, 11.159], [6.525, 7.794, 12.925], [0.861, 5.672, 11.718], [9.208, 2.85, 10.725], [2.666, 6.396, 6.115], [0.243, 10.16, 8.705], [8.934, 8.828, 10.044], [3.344, 3.364, 10.178], [7.913, 4.083, 12.501], [9.349, 5.873, 6.135], [5.823, 9.798, 9.839], [8.637, 9.626, 11.429], [0.97, 8.238, 10.206], [8.902, 1.745, 8.203], [5.522, 1.84, 10.408], [9.834, 4.478, 6.848], [4.517, 5.656, 10.402], [7.17, 3.28, 13.664], [0.658, 2.839, 9.463], [1.863, 9.152, 7.003], [10.144, 7.732, 7.784], [6.03, 9.548, 5.293], [9.42, 3.087, 6.043], [0.948, 4.583, 6.997], [9.185, 1.55, 6.603], [3.348, 5.159, 8.18], [5.754, 6.664, 10.286], [7.209, 9.273, 7.629], [2.166, 7.961, 5.889], [5.794, 2.659, 13.164], [10.335, 8.617, 9.17], [6.882, 4.098, 15.071], [1.078, 0.036, 7.365], [4.611, 9.432, 7.472], [5.838, 8.989, 8.427], [5.655, 7.423, 8.815], [6.308, 2.714, 17.736], [2.111, 4.061, 14.534], [1.684, 4.209, 23.784], [0.876, 1.567, 14.683], [0.299, 5.574, 18.076], [4.123, 0.7, 23.834], [7.836, 2.651, 16.38], [9.96, 5.994, 14.835], [1.719, 2.462, 21.828], [10.061, 7.803, 16.988], [1.683, 0.709, 23.781], [6.936, 7.703, 23.785], [0.536, 0.613, 20.149], [5.56, 4.203, 22.311], [0.312, 4.206, 22.309], [8.229, 5.952, 23.409], [0.568, 7.694, 20.267], [4.516, 3.976, 18.126], [2.929, 4.372, 19.289], [1.59, 6.034, 19.591], [1.082, 9.88, 17.869], [4.126, 4.202, 23.835], [5.56, 0.701, 22.312], [9.373, 0.705, 23.837], [8.772, 9.19, 15.075], [1.721, 9.454, 21.827], [5.775, 5.656, 17.864], [9.376, 4.204, 23.835], [9.97, 9.847, 12.355], [8.653, 9.856, 18.689], [9.692, 2.457, 22.019], [1.083, 8.721, 14.791], [8.129, 4.492, 19.641], [8.227, 9.452, 23.41], [9.697, 9.457, 22.021], [4.444, 2.452, 22.022], [10.071, 0.677, 18.259], [0.549, 4.267, 20.282], [6.97, 5.954, 21.826], [9.695, 5.954, 22.016], [3.112, 0.335, 19.747], [1.654, 8.24, 16.665], [5.682, 7.738, 20.212], [9.856, 3.902, 18.77], [8.226, 2.454, 23.412], [4.445, 9.451, 22.019], [6.972, 9.448, 21.828], [6.935, 4.206, 23.782], [1.685, 7.703, 23.778], [6.965, 2.569, 19.73], [1.721, 5.951, 21.823], [8.176, 8.664, 16.897], [2.484, 7.666, 18.654], [4.446, 5.952, 22.019], [0.309, 0.707, 22.311], [3.698, 2.114, 18.071], [6.26, 9.529, 17.621], [5.603, 4.084, 20.071], [1.803, 9.355, 19.73], [2.274, 2.166, 19.597], [9.377, 7.702, 23.831], [0.776, 2.415, 18.277], [0.312, 7.703, 22.307], [5.564, 7.701, 22.312], [2.976, 5.951, 23.407], [2.975, 2.453, 23.41], [4.125, 7.701, 23.835], [6.765, 6.061, 19.562], [2.977, 9.45, 23.409], [6.969, 2.452, 21.829], [6.932, 0.702, 23.782], [6.854, 9.315, 19.585], [1.763, 10.052, 11.15], [9.533, 6.05, 16.475], [10.092, 7.78, 13.675], [5.855, 5.972, 15.576], [4.051, 5.984, 14.25], [7.458, 6.428, 13.125], [7.777, 6.78, 16.284], [2.177, 6.426, 15.935], [4.547, 0.217, 16.938], [1.81, 2.513, 13.578], [6.157, 0.729, 20.07], [1.35, 6.704, 12.825], [3.41, 1.702, 13.411], [7.823, 7.542, 18.852], [7.765, 8.762, 12.505], [3.39, 9.146, 16.143], [9.614, 0.495, 14.357], [9.096, 1.056, 16.476], [3.215, 8.073, 14.024], [8.703, 2.142, 18.839], [8.143, 2.125, 14.317]]}, "structure_after_r2SCAN": {"cell_angstrom": [10.5, 10.5, 29.0], "elements": "O O O Si O Si Si Si O O O O O O Si O Si Si O O O O O O Si O Si O O Si Si Si O Si O O O Si Si O O O O O O O O Si O O O Si O Si O O O O O O Si O Si O Si O Si O Si O Si O O O O O O O Hf O O O O O O Hf Hf Hf O Hf O Hf O O Hf O O O O O O O O O O Hf O O Hf O O O O Hf O Hf Hf O O O O Hf O Hf O O Hf O O O Hf Hf O O Hf Hf Hf Hf O Hf Hf O O Hf Yb Ti Yb Yb O O O O Yb Ti O O O O O O Yb O Yb O O", "tags": "101000111111111001111000110001010101111100111011101011100000001001110000112112112122122211111222121211211222112211112222212112211111212222212221111111111111111111111", "positions_angstrom": [[3.104, 9.135, 12.298], [4.009, 0.845, 5.759], [0.887, 3.955, 12.02], [4.506, 9.771, 5.874], [3.148, 3.468, 6.227], [2.521, 4.906, 6.823], [3.285, 4.881, 9.764], [9.542, 2.913, 9.109], [5.587, 0.128, 12.414], [9.792, 5.914, 11.473], [4.182, 4.41, 16.102], [9.128, 3.852, 16.61], [1.892, 5.516, 10.312], [5.833, 7.811, 14.247], [5.099, 1.202, 13.547], [4.399, 2.02, 8.119], [7.486, 9.611, 6.066], [4.056, 1.919, 9.705], [5.551, 0.864, 15.075], [3.138, 0.691, 10.08], [5.659, 7.529, 11.592], [7.993, 0.663, 5.924], [10.472, 0.589, 6.309], [8.596, 8.468, 5.652], [6.164, 0.438, 10.911], [7.281, 5.9, 10.419], [9.773, 7.464, 6.207], [3.448, 8.718, 5.163], [9.188, 4.302, 8.337], [0.414, 2.739, 11.026], [3.411, 1.947, 6.822], [8.199, 5.564, 11.715], [0.634, 7.739, 5.318], [3.145, 5.03, 14.989], [2.069, 1.305, 7.48], [0.988, 1.513, 11.892], [7.811, 0.486, 11.021], [6.631, 7.777, 12.867], [0.949, 5.585, 11.62], [9.272, 2.803, 10.72], [2.666, 6.396, 6.115], [0.243, 10.16, 8.705], [8.914, 8.764, 9.983], [3.361, 3.325, 10.189], [7.874, 4.11, 12.31], [9.349, 5.873, 6.135], [5.842, 9.776, 9.834], [8.645, 9.626, 11.328], [0.975, 8.187, 10.16], [8.902, 1.745, 8.203], [5.552, 1.825, 10.38], [9.834, 4.478, 6.848], [4.608, 5.57, 10.366], [7.226, 3.204, 13.438], [0.691, 2.813, 9.403], [1.863, 9.152, 7.003], [10.144, 7.732, 7.784], [6.03, 9.548, 5.293], [9.42, 3.087, 6.043], [0.948, 4.583, 6.997], [9.185, 1.55, 6.603], [3.348, 5.159, 8.18], [5.803, 6.625, 10.241], [7.209, 9.273, 7.629], [2.166, 7.961, 5.889], [5.81, 2.593, 13.038], [10.335, 8.603, 9.148], [6.979, 3.979, 14.874], [1.078, 0.036, 7.365], [4.611, 9.432, 7.472], [5.838, 8.989, 8.427], [5.655, 7.423, 8.815], [6.486, 2.476, 17.519], [2.201, 3.881, 14.412], [1.908, 3.916, 23.474], [0.938, 1.375, 14.624], [0.485, 5.286, 17.782], [4.347, 0.407, 23.524], [7.871, 2.46, 16.065], [10.087, 5.733, 14.528], [1.943, 2.17, 21.518], [10.214, 7.517, 16.696], [1.907, 0.416, 23.471], [7.16, 7.411, 23.475], [0.744, 0.343, 19.848], [5.785, 3.91, 22.001], [0.536, 3.913, 21.999], [8.453, 5.659, 23.099], [0.763, 7.401, 19.972], [4.708, 3.745, 17.898], [3.117, 4.12, 19.032], [1.767, 5.757, 19.276], [1.17, 9.611, 17.598], [4.35, 3.909, 23.525], [5.784, 0.408, 22.002], [9.597, 0.412, 23.527], [8.929, 9.011, 14.889], [1.945, 9.161, 21.517], [5.964, 5.405, 17.637], [9.6, 3.911, 23.524], [10.022, 9.754, 12.211], [8.826, 9.587, 18.379], [9.916, 2.164, 21.709], [1.211, 8.567, 14.555], [8.321, 4.215, 19.339], [8.451, 9.159, 23.1], [9.921, 9.164, 21.711], [4.668, 2.159, 21.711], [10.208, 0.444, 17.973], [0.738, 3.985, 19.974], [7.195, 5.662, 21.516], [9.919, 5.662, 21.706], [3.288, 0.035, 19.305], [1.79, 8.065, 16.393], [5.904, 7.447, 19.932], [10.034, 3.617, 18.474], [8.45, 2.161, 23.102], [4.669, 9.158, 21.709], [7.196, 9.156, 21.518], [7.159, 3.913, 23.472], [1.909, 7.41, 23.468], [7.168, 2.286, 19.459], [1.946, 5.658, 21.512], [8.339, 8.37, 16.661], [2.636, 7.407, 18.352], [4.67, 5.659, 21.709], [0.534, 0.415, 22.001], [3.871, 1.908, 17.798], [6.416, 9.21, 17.394], [5.806, 3.815, 19.811], [1.955, 9.081, 19.42], [2.437, 1.895, 19.273], [9.601, 7.409, 23.521], [0.957, 2.143, 17.96], [0.536, 7.41, 21.996], [5.788, 7.408, 22.002], [3.2, 5.658, 23.097], [3.199, 2.161, 23.1], [4.349, 7.408, 23.525], [6.991, 5.78, 19.3], [3.201, 9.158, 23.099], [7.193, 2.16, 21.519], [7.156, 0.41, 23.472], [7.061, 9.025, 19.316], [1.806, 9.97, 11.084], [9.701, 5.755, 16.192], [10.163, 7.627, 13.522], [5.955, 5.832, 15.417], [4.206, 5.753, 13.996], [7.731, 6.519, 12.973], [7.942, 6.51, 16.038], [2.337, 6.267, 15.653], [4.714, -0.043, 16.81], [1.904, 2.31, 13.529], [6.346, 0.441, 19.788], [1.473, 6.604, 12.721], [3.503, 1.478, 13.462], [8.049, 7.263, 18.613], [7.705, 8.901, 12.432], [3.513, 8.989, 15.918], [9.679, 0.364, 14.163], [9.144, 0.921, 16.255], [3.29, 7.85, 13.75], [8.963, 1.839, 18.792], [8.236, 2.026, 14.006]]}, "run_times": ["melt and quench of 2 cells with the learned potential PET-MAD, 64 runs (165 atoms): 2,220 to 6,643 s each on 4 vCPUs (AMD EPYC, Intel Xeon).", "r²SCAN relaxation in VASP, 127 runs (165 atoms): 1,233 to 15,288 s each on 16 vCPUs (AMD EPYC, Intel Xeon).", "HSE06 single point in VASP, 4 runs (165 atoms): 1,239 to 1,842 s each on 16 vCPUs (AMD EPYC, Intel Xeon)."]}